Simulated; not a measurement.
{"formula": "Tl3Pb4", "space_group": "I4/mmm", "property": "orbital make-up of the electronic states", "method": {"name": "r²SCAN, with Löwdin's projections of the states", "program": "our DFT code", "known_error": "In our tests on 61 crystals, our DFT code and VASP agreed within 0.05 eV on a centre and 1 point on a share nine times in ten, but another choice of orbitals often changes a share by 10 to 60% of itself, and typically moves a centre by 0.1 eV, or by 0.3 for an early metal's d and 0.7 for a metal's p."}, "notes": ["Our DFT code projects the states on free atoms' orbitals, made orthogonal by Löwdin's method, and our own script averages over energy, so counts and shares are approximate.", "A shell's centre is the mean energy of the middle 80% of its filled states, over all its element's atoms, and its marks are the means around their 10% and 90% points. Its count includes its share of the bonds, so a formally empty shell has one too.", "Energies are from the Fermi level, and states are counted down to −17 eV. A shell may have gaps between its marks, so its centre is a mean and needn't be a level. Weight in a distant band can pull a mark far out, and the centre too.", "Densities of states are of both spins, and are converged to about 5%, except beside narrow peaks and in dips. Those at the Fermi level are averaged over about 0.1 eV, so beside a steep edge they take in its tail.", "The rest of the states lies in shells that aren't named, such as most elements' outer s, or in no orbital, as between the atoms.", "These states are calculated without spin–orbit coupling, which would split Pb 6p and Tl 6p."], "structure": {"cell": {"a": 3.618, "c": 33.073}, "sites": [["Tl", "2a", 0, 0, 0], ["Tl", "4e", 0, 0, 0.2864], ["Pb", "4e", 0, 0, 0.1417], ["Pb", "4e", 0, 0, 0.4264]], "relaxed_in": "r²SCAN", "starting_structure": "a calculated one from the Alexandria database"}, "values": {"filled_shells": {"Tl 6s": {"electrons_per_atom": 1.7, "centre_eV": -5.76, "lower_mark_eV": -8.4, "upper_mark_eV": -2.3}, "Tl 6p": {"electrons_per_atom": 1.4, "centre_eV": -3.42, "lower_mark_eV": -9.3, "upper_mark_eV": -0.5}, "Pb 6s": {"electrons_per_atom": 1.8, "centre_eV": -8.19, "lower_mark_eV": -10.6, "upper_mark_eV": -3.7}, "Pb 6p": {"electrons_per_atom": 2.1, "centre_eV": -2.68, "lower_mark_eV": -8.6, "upper_mark_eV": -0.6}}, "states_at_the_fermi_level_per_eV_per_atom": 0.44, "mean_states_per_eV_per_atom_in_ranges_from_the_fermi_level": {"−1.5 to 0 eV": 0.49, "−0.3 to 0 eV": 0.4, "0 to 0.3 eV": 0.5, "0 to 1.5 eV": 0.52}, "shares_at_the_fermi_level_percent": {"Pb 6p": 50, "Tl 6p": 33, "Pb 6s": 8, "Tl 6s": 8, "the rest": 3}, "states_at_the_fermi_level_per_eV_per_atom_of_its_element": {"Tl 6s": 0.077, "Tl 6p": 0.33, "Pb 6s": 0.058, "Pb 6p": 0.38}}, "ground_state": {"method": "r²SCAN", "program": "our DFT code", "energy_above_hull_meV_per_atom": 6, "magnetic_order": "none"}, "notes_on_the_results": {"notes": ["Within 1.5 eV of the Fermi level the density of states, per eV and atom and averaged over about 0.1 eV, is highest (0.62) at −1.15 eV. Within 1.5 eV of the Fermi level it is lowest (0.39) at −0.25 eV."]}, "run_times": {"this_property": ["Our DFT code, r²SCAN single point with density of states (7 atoms, 10×10×10 k-mesh, 18×18×18 k-mesh for the density of states): 63 s on 16 vCPUs (Intel Xeon)."]}}